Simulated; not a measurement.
{"fragment": "SiCl3N(CH3)2", "formula": "SiC2H6NCl3", "face": "MnP-type RhSi(011)", "about": "Part of a network of reactions for the thermal atomic layer deposition of RhSi on itself. The slab was cut from the crystal at rev-vdW-DF2's lattice (a = 5.570, b = 3.107, c = 6.393 Å), and is 7.0 Å thick, with its lowest 50% of atoms held and Si outermost. In rev-vdW-DF2 it had the lowest surface energy of 38 endings of 9 low-index faces that aren't polar, each in its smallest cell, at chemical potentials midway between those of the film's equilibria with its two neighbouring solids. In rev-vdW-DF2's tests of this slab with Cl, CO and an adatom, a finer k-mesh than the energies' moved an energy of adsorption by up to 0.02 eV (1.2%), and more held layers by 0.05 eV (3.8%), where the percentages are of those energies' mean size. The film is taken to be this form of the crystal, though it may grow in another, or be amorphous.", "method": "Plane-wave PAW DFT. rev-vdW-DF2 made the structures and vibrations, from starts that learned potentials proposed, and r²SCAN+rVV10, optB88-vdW and RPBE are single points on those structures. optB88-vdW is close kin to rev-vdW-DF2, so their agreement shows little, and RPBE has no dispersion, so it binds large fragments too weakly. A star marks what is adsorbed. Each fragment is alone in its cell on a clean face, where a film that grows is crowded and rough. Energies are electronic, with no zero-point energy unless they say so. The slab is Rh48Si48, with its lowest 48 atoms held, in a cell of 1.58 nm² by 25 Å, with a dipole correction. Its k-mesh is 2×2 shifted for structures and 2×2 shifted for energies, which are extrapolated from a Gaussian smearing of 0.2 eV. Each energy had a search for lower electronic states. rev-vdW-DF2's also tested for a magnet, and the other methods have spin only where it found one. Free molecules and solids were relaxed in rev-vdW-DF2 too, in cells and meshes of their own, and each method has one cutoff for them and the slab. Atoms count as bonded within 1.22 times the sum of their covalent radii plus 0.1 Å, and hollows of different stacking aren't told apart. Wavenumbers are with the slab held still, so by the reduced mass the stretch of a bond to one of its atoms is too low, by up to about half where that atom is much the lighter.", "search": "The learned potential PET-MAD relaxed 112 starts, which were made by bringing the free molecule down onto the face, so a form that lies behind a barrier isn't among them. It then tried 96 changes to the lowest. Another learned potential relaxed 144 more starts. DFT relaxed 4 of the proposed structures.", "known_errors": ["Against 9 binding energies of H, O and small molecules on Ru, Rh and Ir, derived from measurements, the mean absolute error was 0.33 eV (29% of the mean size) in rev-vdW-DF2, 0.49 (43%) in r²SCAN+rVV10, 0.33 (29%) in optB88-vdW and 0.29 (25%) in RPBE. In rev-vdW-DF2, all of them were too strong. RPBE's error is mostly that of NH₃ and two alkanes, which it binds too weakly or not at all. In rev-vdW-DF2, 7 differences between them of over 0.2 eV (0.61 on average) were 25% off, and 100% had the right sign. So rev-vdW-DF2 missed our pass mark (0.2 eV and 25%, with differences under 50% off and 85% right in sign). Trends between faces are barely tested. No measured case had a halogen, a precursor or a large ligand, or was on Mo or a compound.", "A random 75 early fragments were searched again, about three times as hard and from another seed. In rev-vdW-DF2 that found a state over 0.1 eV lower (3% of a mean formation energy) in 6 of them, by at most 0.8 eV. The larger ones among them had had about 50 to 65 starts on PET-MAD, where later ones have 112."], "adsorption_energy_eV": {"reaction": "SiCl3N(CH3)2(g) → SiCl3N(CH3)2*", "rev-vdW-DF2": -1.01, "r²SCAN+rVV10": -1.19, "optB88-vdW": -1.11, "RPBE": 0.35, "range": "1.54 eV, 168% of their mean size (0.18 eV without RPBE)", "signs": "differ, but only by RPBE's"}, "formation_energy_eV": {"reaction": "2 CH4(g) + NH3(g) + SiH4(g) + 3 HCl(g) → SiCl3N(CH3)2* + 6 H2(g)", "rev-vdW-DF2": -2.1, "r²SCAN+rVV10": -2.19, "optB88-vdW": -2.32, "RPBE": 0.16, "range": "2.48 eV, 147% of their mean size (0.22 eV without RPBE)", "signs": "differ, but only by RPBE's"}, "desorption": {"about": "Whole, by detailed balance with an ideal gas, assuming that every collision sticks with no barrier, on 15 sites a nm². It may react sooner. The adsorbate's atoms vibrate harmonically on a rigid slab, with imaginary modes and those under 50 cm⁻¹ raised to that, which understates the entropy of what is loosely bound.", "°C": [200, 300, 400], "rev-vdW-DF2_zero_point_change_on_adsorbing_eV": 0.04, "free_energy_of_adsorption_at_10_Pa_eV": {"rev-vdW-DF2": [0.45, 0.74, 1.03], "r²SCAN+rVV10": [0.28, 0.57, 0.85], "optB88-vdW": [0.35, 0.64, 0.93]}, "log10_rate_constant_per_s": {"rev-vdW-DF2": [8.6, 10.3, 11.4], "r²SCAN+rVV10": [6.7, 8.7, 10.1], "optB88-vdW": [7.5, 9.4, 10.7], "range": [1.9, 1.6, 1.3]}, "unbound_at_this_structure_or_too_weakly_bound_for_a_rate_in": ["RPBE"]}, "in_rev-vdW-DF2": {"bonded": "N to 1 Si", "bonds_to_the_slab_Å": {"N5–Si(s)": [2.17]}, "own_bonds_Å": {"C1–N5": 1.5, "N5–C6": 1.5, "N5–Si10": 1.8, "Si10–Cl11": 2.05, "Si10–Cl12": 2.03, "Si10–Cl13": 2.03}, "bader_charge_e": -0.01, "bader_charges_e": {"C1": 0.25, "N5": -1.48, "C6": 0.25, "Si10": 2.9, "Cl11": -0.72, "Cl12": -0.73, "Cl13": -0.73}, "work_function_eV": {"clean": 4.84, "with_it": 4.13}, "largest_move_of_a_slab_atom_Å": 0.15, "wavenumbers_cm-1": "20 27 35 69 72 94 127 162 183 205 213 226 255 269 321 330 428 449 584 607 637 861 981 1075 1087 1140 1202 1384 1409 1417 1421 1436 1443 2921 2926 3001 3002 3025 3042", "poses_and_their_eV_above_it_on_the_structures_mesh": [["N to 1 Si", 0.0], ["N to 1 Si", 0.02]], "structure_Å": "C1 0.00 0.00 2.59; H2 -0.20 0.10 3.67; H3 -0.66 0.68 2.03; H4 -0.20 -1.03 2.27; N5 1.42 0.37 2.29; C6 1.61 1.82 2.64; H7 2.66 2.10 2.52; H8 1.02 2.43 1.94; H9 1.28 2.00 3.67; Si10 2.58 -0.64 3.22; Cl11 2.40 -0.13 5.20; Cl12 2.15 -2.61 3.04; Cl13 4.47 -0.23 2.60; Si(s) 1.71 0.16 0.15"}, "run_times": ["a search for a fragment's poses with the learned potential PET-MAD (109 atoms): 1,494 s on 16 vCPUs (Intel Xeon).", "relaxations with a learned potential, and not DFT (109 atoms): 27 s on one shared H100.", "rev-vdW-DF2 relaxation of a slab, 5 runs (96 to 109 atoms): 34 to 1,181 s each on 16 vCPUs (AMD EPYC, Intel Xeon).", "rev-vdW-DF2 single point on a slab, with a search for lower electronic states, 3 runs (96 to 109 atoms): 30 to 967 s each on 16 vCPUs (AMD EPYC, Intel Xeon).", "r²SCAN+rVV10 single point on a slab, with a search for lower electronic states, 2 runs (96 to 109 atoms): 138 to 609 s each on 16 vCPUs (AMD EPYC, Intel Xeon).", "optB88-vdW single point on a slab, with a search for lower electronic states, 2 runs (96 to 109 atoms): 26 to 42 s each on 16 vCPUs (AMD EPYC).", "RPBE single point on a slab, with a search for lower electronic states, 2 runs (96 to 109 atoms): 19 to 127 s each on 16 vCPUs (AMD EPYC, Intel Xeon).", "rev-vdW-DF2 force constants of an adsorbate by finite differences in the DFT code, 3 runs (109 atoms): 477 to 761 s each on 16 vCPUs (AMD EPYC)."]}